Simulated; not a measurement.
{"step": "ring-C5* → CCCCC*", "abbreviations": {"ring-C5": "a ring of bare carbon atoms, C5"}, "face": "Rh(211)", "about": "Part of a survey of atoms and small clusters of C, B, Si and P, some with N or O, which a precursor or co-reactant might leave in the thermal atomic layer deposition of Rh on itself. The slab was cut from the crystal at rev-vdW-DF2's lattice (a = 3.811 Å), and is 8.4 Å thick, with its lowest 50% of atoms held. It has (111) terraces three atoms wide, between (100) steps. In rev-vdW-DF2's tests of this slab with Cl, CO and an adatom, a finer k-mesh than the energies' moved an energy of adsorption by up to 0.02 eV (1.3%), a wider cell (where the site was the same) by 0.006 eV (0.4%), and more held layers by 0.03 eV (1.7%), where the percentages are of those energies' mean size. The clean slab has no moment in rev-vdW-DF2, but r²SCAN+rVV10 has a magnetic state that is 2 meV an atom lower, which isn't used.", "method": "Plane-wave PAW DFT in our DFT code. rev-vdW-DF2 made the structures and vibrations, from starts that learned potentials proposed, and r²SCAN+rVV10, optB88-vdW and RPBE are single points on those structures. optB88-vdW is close kin to rev-vdW-DF2, so their agreement shows little, and RPBE has no dispersion, so it binds large fragments too weakly. A star marks what is adsorbed. Each fragment is alone in its cell on a clean face, where a film that grows is crowded and rough. Energies are electronic, with no zero-point energy unless they say so. The slab is Rh72, with its lowest 36 atoms held, in a cell of 1.07 nm² by 22.5 Å, with a dipole correction. Its k-mesh is 2×2 shifted for structures and 3×3 for energies, which are extrapolated from a Gaussian smearing of 0.2 eV. Each energy had a search for lower electronic states. rev-vdW-DF2's also tested for a magnet, and the other methods have spin only where it found one. Wavenumbers are with the slab held still, so by the reduced mass the stretch of a bond to one of its atoms is too low, by up to about half where that atom is much the lighter. Reactants and products are each at their lowest found, and apart, from runs that aren't among those timed here. Atoms count as bonded within 1.22 times the sum of their covalent radii plus 0.1 Å, and hollows of different stacking aren't told apart.", "search": "The learned potential PET-MAD began 18 scans and 40 guesses with the bonds half made, and refined the lowest, which it also tried at 24 other places. Another learned potential climbed from 32 copies of the lowest tops. DFT tried 2 of the lowest paths, and a lower one may exist. Moves between sites and conformers are taken to be faster than the step. One calculator jumped between all these structures, which is the likely cause of any warning on its trajectory's energy.", "known_errors": ["Against 15 barriers of small molecules on Ru, Rh, Ir and NiAl, derived from measurements (three are those of functionals that match molecular beams, one of them RPBE), the mean absolute error was 0.41 eV (46% of the mean size) in rev-vdW-DF2, 0.50 (55%) in r²SCAN+rVV10, 0.35 (39%) in optB88-vdW and 0.16 (18%) in RPBE. On average rev-vdW-DF2 put the 7 from the gas 0.56 eV (77%) too low, the 5 splittings on the surface 0.29 eV (31%) too low and the 3 recombinations 0.28 eV (22%) too high. In rev-vdW-DF2, 29 differences between them of over 0.2 eV (0.87 on average) were 58% off, and 86% had the right sign. So rev-vdW-DF2 missed our pass mark (0.2 eV and 25%, with differences under 50% off and 85% right in sign). RPBE met it. Trends between faces are barely tested. No measured case had a halogen, a precursor or a large ligand, or was on Mo or a silicide.", "No measured case had B, Si, P, a bare cluster or a C–C scission, and the error in an energy of formation grows with each atom.", "A random 162 steps were searched again on PET-MAD alone, about three times as hard and from another seed. In rev-vdW-DF2 its top was over 0.1 eV lower (about 14% of a typical barrier) in 24, and that much higher in 11. Only 10 of the lower ones were converged saddles that lead to the products, and those were at most 0.5 eV lower.", "As a test of the program alone, VASP made r²SCAN+rVV10 single points on the same structures for 1099 steps of smaller fragments without spin. Its barriers differed from our DFT code's by a mean 0.004 eV (0.6% of their mean size), and by at most 0.03."], "outcome": "The top is a saddle that was converged on DFT's forces, with a negative curvature along its mode. DFT relaxations from its two sides gave the structures before and after it. Those could stop at 0.05 eV/Å, so either may be a shelf and no true minimum.", "top_above_the_reactants_eV": {"rev-vdW-DF2": 0.51, "r²SCAN+rVV10": 0.51, "optB88-vdW": 0.6, "RPBE": 0.63, "range": "0.12 eV, 21% of their mean size (0.09 eV without RPBE)"}, "reaction_energy_eV": {"rev-vdW-DF2": -1.49, "r²SCAN+rVV10": -1.69, "optB88-vdW": -1.33, "RPBE": -1.2, "range": "0.49 eV, 34% of their mean size (0.36 eV without RPBE)", "signs": "agree"}, "rates": {"about": "By transition-state theory, at kT/h over the highest in free energy of the top and the two sides, with no tunnelling, diffusion or count of equivalent paths. Where two fragments meet, a constant is per site, and is to be multiplied by both coverages. The adsorbate's atoms vibrate harmonically on a rigid slab, with imaginary modes and those under 50 cm⁻¹ raised to that, which understates the entropy of what is loosely bound.", "°C": [200, 300, 400], "forward": {"rev-vdW-DF2_zero_point_change_to_the_top_eV": -0.08, "rev-vdW-DF2_prefactor_over_the_top_at_300_°C_per_s": "1.3e+13", "log10_rate_constant_per_s": {"rev-vdW-DF2": [8.5, 9.3, 10.0], "r²SCAN+rVV10": [8.4, 9.3, 9.9], "optB88-vdW": [7.5, 8.5, 9.3], "RPBE": [7.2, 8.3, 9.1], "range": [1.3, 1.0, 0.9], "range_without_RPBE": [1.0, 0.8, 0.7]}}, "backward": {"rev-vdW-DF2_zero_point_change_to_the_top_eV": -0.05, "rev-vdW-DF2_prefactor_over_the_top_at_300_°C_per_s": "1.5e+13", "log10_rate_constant_per_s": {"rev-vdW-DF2": [-7.7, -4.0, -1.4], "r²SCAN+rVV10": [-9.9, -5.8, -2.9], "optB88-vdW": [-6.9, -3.3, -0.8], "RPBE": [-5.9, -2.5, -0.1], "range": [4.0, 3.3, 2.8], "range_without_RPBE": [3.0, 2.5, 2.1]}}}, "in_rev-vdW-DF2": {"apart": {"ring-C5*": "C to 2 Rh (×5)", "CCCCC*": "C to 3 Rh (×3); C to 2 Rh (×2)"}, "along_the_path": {"before": {"eV_against_the_top_on_the_structures_mesh": -0.4, "parting_C2–C3_Å": 1.49, "bonded": "C to 2 Rh (×4); C to 1 Rh"}, "top": {"eV_against_the_top_on_the_structures_mesh": 0.0, "parting_C2–C3_Å": 1.86, "bonded": "C to 2 Rh (×3); C to 3 Rh; C to 1 Rh"}, "after": {"eV_against_the_top_on_the_structures_mesh": -1.71, "parting_C2–C3_Å": 2.95, "bonded": "C to 2 Rh (×2); C to 3 Rh (×2); C to 1 Rh"}}, "at_the_top": {"bonds_to_the_slab_Å": {"C1–Rh(s)": [2.08, 2.32], "C2–Rh(s)": [1.97, 2.06], "C3–Rh(s)": [1.98, 2.06, 2.53], "C4–Rh(s)": [2.07, 2.32], "C5–Rh(s)": [1.91]}, "own_bonds_Å": {"C1–C2": 1.45, "C2–C3": 1.86, "C3–C4": 1.45, "C1–C5": 1.44, "C4–C5": 1.44}, "bader_charge_e": -1.02, "bader_charges_e": {"C1": -0.15, "C2": -0.28, "C3": -0.28, "C4": -0.15, "C5": -0.16}, "work_function_eV": {"clean": 5.15, "with_it": 5.38}, "d_band_centre_of_the_bonded_atoms_when_clean_eV": -1.75, "largest_move_of_a_slab_atom_Å": 0.26, "wavenumbers_cm-1": "603i 189 274 317 360 382 486 508 552 640 684 927 1012 1013 1043", "structure_Å": "C1 0.00 0.00 0.96; C2 1.02 0.78 0.30; C3 2.46 -0.40 0.30; C4 1.90 -1.56 0.96; C5 0.62 -1.18 1.50; Rh(s) -1.91 -0.09 0.15; Rh(s) -0.15 -2.12 0.02; Rh(s) 1.43 -0.18 -1.48; Rh(s) 1.73 2.40 -0.57; Rh(s) 3.55 -1.90 -1.42; Rh(s) 3.90 0.63 -0.57; Rh(s) 2.19 -3.44 0.15"}}, "doubts": ["Some of these results are doubtful; see the notes after them."], "notes_on_the_results": {"doubts": ["ring-C5* moves an atom of the slab by 1.55 Å, so it doesn't simply lie on the face as that was cut."]}, "run_times": ["a search for a fragment's poses with the learned potential PET-MAD (77 atoms): 493 s on 16 vCPUs (AMD EPYC).", "a search for a step's saddles with the learned potential PET-MAD (77 atoms): 440 s on 16 vCPUs (AMD EPYC).", "rev-vdW-DF2 search for a saddle and its ends in our DFT code, with the learned potential PET-MAD choosing the steps (77 atoms): 430 s on 16 vCPUs (AMD EPYC).", "rev-vdW-DF2 relaxation of a slab in our DFT code (72 atoms): 34 s on 16 vCPUs (AMD EPYC).", "rev-vdW-DF2 single point on a slab in our DFT code, with a search for lower electronic states, 3 runs (72 to 77 atoms): 15 to 582 s each on 16 vCPUs (AMD EPYC).", "r²SCAN+rVV10 single point on a slab in our DFT code, with a search for lower electronic states, 2 runs (72 to 77 atoms): 139 to 210 s each on 16 vCPUs (AMD EPYC, Intel Xeon).", "optB88-vdW single point on a slab in our DFT code, with a search for lower electronic states, 2 runs (72 to 77 atoms): 33 to 135 s each on 16 vCPUs (AMD EPYC, Intel Xeon).", "RPBE single point on a slab in our DFT code, with a search for lower electronic states, 2 runs (72 to 77 atoms): 38 to 58 s each on 16 vCPUs (AMD EPYC, Intel Xeon).", "searches for saddles and their ends with a learned potential, and not DFT (77 atoms): 17 s on one shared H100.", "rev-vdW-DF2 force constants of an adsorbate by finite differences in our DFT code (77 atoms): 872 s on 16 vCPUs (Intel Xeon)."]}